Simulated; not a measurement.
{"formula": "SrCu2SiSe4", "space_group": "I222", "property": "second-order optical susceptibility", "method": {"name": "r²SCAN perturbation theory to third order, for the electrons at low frequency with the ions held", "program": "The DFT code, with our own scripts for the figures over directions", "known_error": "The error of these figures isn't known, since our tests against measurement counted no such run."}, "notes": ["The response has local fields but no excitons, and keeps r²SCAN's own gap, which is about 0.7 eV on its k-mesh, though a mesh can miss the band edges.", "Copper's filled 3d levels lie too high in r²SCAN, which often makes the gap far too narrow, so the electrons' response may be several times too large.", "The remaining notes are on the crystal's structure and ground state.", "r²SCAN puts Cu's and Ag's filled d levels too high, so such a compound's gap is typically 0.6 to 1.1 eV too narrow, and can close."], "caution": "Some of these results are doubtful; see the notes after them.", "values": {"powder_d_pm_per_V": null, "largest_d_with_pump_and_harmonic_polarised_alike_pm_per_V": null}, "structure": {"cell": {"a": 6.501, "b": 7.235, "c": 8.02}, "sites": [["Sr", "2a", 0, 0, 0], ["Cu", "4j", 0, 0.5, 0.1636], ["Si", "2c", 0, 0, 0.5], ["Se", "8k", 0.2045, 0.1816, 0.6646]], "relaxed_in": "r²SCAN", "starting_structure": "a calculated one, made by putting other elements into a structure from the Materials Project or the Crystallography Open Database and relaxing it with the learned potential PET-OMat"}, "ground_state": {"method": "r²SCAN", "program": "dft", "energy_above_hull_meV_per_atom": 45, "magnetic_order": "none"}, "notes_on_the_results": {"notes": ["This run failed a check, so its figures are only in these notes, as calculated, and aren't given as values. In r²SCAN the least direct gap is only 0.65 eV, under our limit of 0.7 eV, below which a response of third order depends strongly on the gap, and may not be converged.", "d = χ⁽²⁾/2 in pm/V, with x, y and z along a, b and c: d₁₄ = +20.0, and symmetry gives the rest.", "Kurtz and Perry's root mean square over orientations, as for a powder, is 16.9 pm/V. With the pump and its harmonic polarised alike, d reaches 23.1 pm/V, at θ = 55° from z and φ = 45° from x.", "The electrons' refractive index at low frequency is 2.743 for light polarised along a, 2.582 along b and 2.539 along c. Miller's ratio, the powder's d over the cube of the mean susceptibility of 5.88, is 0.083 pm/V. The run bounds its own numerical error at 0.17 pm/V in an entry of d.", "A vibration at Γ is imaginary, at 38i cm⁻¹, so in r²SCAN the crystal would distort, unless zero-point motion or heat holds it. The values are for the structure as it stands.", "The remaining notes are on the crystal's structure and ground state.", "Another structure of this formula, one from our own calculations in space group Ama2, lies 42 meV per atom below the crystal."]}, "run_times": {"this_property": ["r²SCAN DFPT Raman tensors and χ⁽²⁾ with their ground state (8 atoms, 4×4×4 k-mesh, 10×10×10 k-mesh for the density and further k-points of its own for the field's response): 9.0 min on 16 vCPUs (Intel Xeon)."]}}